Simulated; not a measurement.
{"formula": "Ru6Al5As", "space_group": "Immm", "property": "orbital make-up of the electronic states", "method": {"name": "r²SCAN, with Löwdin's projections of the states", "program": "our DFT code", "known_error": "In our tests on 61 crystals, our DFT code and VASP agreed within 0.05 eV on a centre and 1 point on a share nine times in ten, but another choice of orbitals often changes a share by 10 to 60% of itself, and typically moves a centre by 0.1 eV, or by 0.3 for an early metal's d and 0.7 for a metal's p."}, "notes": ["Our DFT code projects the states on free atoms' orbitals, made orthogonal by Löwdin's method, and our own script averages over energy, so counts and shares are approximate.", "A shell's centre is the mean energy of the middle 80% of its filled states, over all its element's atoms, and its marks are the means around their 10% and 90% points. Its count includes its share of the bonds, so a formally empty shell has one too.", "Energies are from the Fermi level, and states are counted down to −12 eV, or −17 for Al 3p, As 4s and As 4p. A shell may have gaps between its marks, so its centre is a mean and needn't be a level. Weight in a distant band can pull a mark far out, and the centre too.", "Densities of states are of both spins, and are converged to about 5%, except beside narrow peaks and in dips. Those at the Fermi level are averaged over about 0.1 eV, so beside a steep edge they take in its tail.", "The rest of the states lies in shells that aren't named, such as most elements' outer s, or in no orbital, as between the atoms. Most metals' empty p shells aren't projected on, so their neighbours' counts and shares take in part of that weight."], "structure": {"cell": {"a": 4.215, "b": 5.972, "c": 12.65}, "sites": [["Ru", "4g", 0, 0.26, 0], ["Ru", "8l", 0, 0.2453, 0.3371], ["Al", "2b", 0, 0.5, 0.5], ["Al", "4i", 0, 0, 0.1655], ["Al", "4j", 0.5, 0, 0.3243], ["As", "2c", 0.5, 0.5, 0]], "relaxed_in": "r²SCAN", "starting_structure": "a calculated one from the Alexandria database"}, "values": {"filled_shells": {"Ru 4d": {"electrons_per_atom": 7.6, "centre_eV": -2.26, "lower_mark_eV": -5.2, "upper_mark_eV": -0.5}, "Al 3p": {"electrons_per_atom": 2.0, "centre_eV": -3.9, "lower_mark_eV": -7.4, "upper_mark_eV": -1.1}, "As 4s": {"electrons_per_atom": 1.4, "centre_eV": -12.83, "lower_mark_eV": -13.3, "upper_mark_eV": -8.9}, "As 4p": {"electrons_per_atom": 3.2, "centre_eV": -5.41, "lower_mark_eV": -7.5, "upper_mark_eV": -2.0}}, "states_at_the_fermi_level_per_eV_per_atom": 0.6, "mean_states_per_eV_per_atom_in_ranges_from_the_fermi_level": {"−1.5 to 0 eV": 1.09, "−0.3 to 0 eV": 0.74, "0 to 0.3 eV": 0.4, "0 to 1.5 eV": 0.21}, "shares_at_the_fermi_level_percent": {"Ru 4d": 85, "Al 3p": 8, "As 4p": 1, "the rest": 5}, "states_at_the_fermi_level_per_eV_per_atom_of_its_element": {"Ru 4d": 1.02, "Al 3p": 0.12, "As 4s": 0.009, "As 4p": 0.11}}, "ground_state": {"method": "r²SCAN", "program": "our DFT code", "energy_above_hull_meV_per_atom": 0, "magnetic_order": "none"}, "notes_on_the_results": {"notes": ["Within 1.5 eV of the Fermi level the density of states, per eV and atom and averaged over about 0.1 eV, is highest (1.56) at −1.05 eV. It stays above half of that from −2.38 to −0.28 eV, which reaches beyond those 1.5 eV. Within 1.5 eV of the Fermi level it is lowest (0.15) at +1.10 eV."]}, "run_times": {"this_property": ["Our DFT code, r²SCAN single point with density of states (12 atoms, 9×9×9 k-mesh, 17×17×17 k-mesh for the density of states): 46 s on 16 vCPUs (AMD EPYC)."]}}